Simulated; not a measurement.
{"step": "C2H5* → CH3* + CH2*", "face": "NiAl(110)", "about": "Part of a network of reactions for the thermal atomic layer deposition of NiAl on itself. The slab was cut from the crystal at rev-vdW-DF2's lattice (a = 2.881 Å), and is 6.2 Å thick, with its lowest 50% of atoms held and Al and Ni outermost. In rev-vdW-DF2 it had the lowest surface energy of 8 endings of 5 low-index faces that aren't polar, each in its smallest cell, at chemical potentials midway between those of the film's equilibria with its two neighbouring solids. In rev-vdW-DF2's tests of this slab with Cl, CO and an adatom, a finer k-mesh than the energies' moved an energy of adsorption by up to 0.02 eV (1.2%), a wider cell (where the site was the same) by 0.01 eV (1.1%), and more held layers by 0.04 eV (2.9%), where the percentages are of those energies' mean size.", "method": "Plane-wave PAW DFT in our DFT code. rev-vdW-DF2 made the structures and vibrations, from starts that learned potentials proposed, and r²SCAN+rVV10, optB88-vdW and RPBE are single points on those structures. optB88-vdW is close kin to rev-vdW-DF2, so their agreement shows little, and RPBE has no dispersion, so it binds large fragments too weakly. A star marks what is adsorbed. Each fragment is alone in its cell on a clean face, where a film that grows is crowded and rough. Energies are electronic, with no zero-point energy unless they say so. The slab is Al32Ni32, with its lowest 32 atoms held, in a cell of 0.94 nm² by 22.5 Å, with a dipole correction. Its k-mesh is 2×2 shifted for structures and 3×3 for energies, which are extrapolated from a Gaussian smearing of 0.2 eV. Each energy had a search for lower electronic states. rev-vdW-DF2's also tested for a magnet, and the other methods have spin only where it found one. Wavenumbers are with the slab held still, so by the reduced mass the stretch of a bond to one of its atoms is too low, by up to about half where that atom is much the lighter. Reactants and products are each at their lowest found, and apart, from runs that aren't among those timed here. Atoms count as bonded within 1.22 times the sum of their covalent radii plus 0.1 Å, and hollows of different stacking aren't told apart.", "search": "The learned potential PET-MAD began 18 scans and 40 guesses with the bonds half made, and refined the lowest, which it also tried at 24 other places. Another learned potential climbed from 32 copies of the lowest tops. DFT tried 2 of the lowest paths, and a lower one may exist. Moves between sites and conformers are taken to be faster than the step. One calculator jumped between all these structures, which is the likely cause of any warning on its trajectory's energy.", "known_errors": ["Against 15 barriers of small molecules on Ru, Rh, Ir and NiAl, derived from measurements (three are those of functionals that match molecular beams, one of them RPBE), the mean absolute error was 0.41 eV (46% of the mean size) in rev-vdW-DF2, 0.50 (55%) in r²SCAN+rVV10, 0.35 (39%) in optB88-vdW and 0.16 (18%) in RPBE. On average rev-vdW-DF2 put the 7 from the gas 0.56 eV (77%) too low, the 5 splittings on the surface 0.29 eV (31%) too low and the 3 recombinations 0.28 eV (22%) too high. In rev-vdW-DF2, 29 differences between them of over 0.2 eV (0.87 on average) were 58% off, and 86% had the right sign. So rev-vdW-DF2 missed our pass mark (0.2 eV and 25%, with differences under 50% off and 85% right in sign). RPBE met it. Trends between faces are barely tested. No measured case had a halogen, a precursor or a large ligand, or was on Mo or a silicide.", "A random 162 steps were searched again on PET-MAD alone, about three times as hard and from another seed. In rev-vdW-DF2 its top was over 0.1 eV lower (about 14% of a typical barrier) in 24, and that much higher in 11. Only 10 of the lower ones were converged saddles that lead to the products, and those were at most 0.5 eV lower.", "As a test of the program alone, VASP made r²SCAN+rVV10 single points on the same structures for 1099 steps of smaller fragments without spin. Its barriers differed from our DFT code's by a mean 0.004 eV (0.6% of their mean size), and by at most 0.03."], "outcome": "The top is a saddle that was converged on DFT's forces, with a negative curvature along its mode. DFT relaxations from its two sides gave the structures before and after it. Those could stop at 0.05 eV/Å, so either may be a shelf and no true minimum.", "top_above_the_reactants_eV": {"rev-vdW-DF2": 1.4, "r²SCAN+rVV10": 1.27, "optB88-vdW": 1.53, "RPBE": 1.62, "range": "0.35 eV, 24% of their mean size (0.26 eV without RPBE)"}, "reaction_energy_eV": {"rev-vdW-DF2": 0.75, "r²SCAN+rVV10": 0.45, "optB88-vdW": 0.91, "RPBE": 1.13, "range": "0.68 eV, 84% of their mean size (0.46 eV without RPBE)", "signs": "agree"}, "rates": {"about": "By transition-state theory, at kT/h over the highest in free energy of the top and the two sides, with no tunnelling, diffusion or count of equivalent paths. Where two fragments meet, a constant is per site, and is to be multiplied by both coverages. The adsorbate's atoms vibrate harmonically on a rigid slab, with imaginary modes and those under 50 cm⁻¹ raised to that, which understates the entropy of what is loosely bound.", "°C": [200, 300, 400], "forward": {"rev-vdW-DF2_zero_point_change_to_the_top_eV": -0.1, "rev-vdW-DF2_prefactor_over_the_top_at_300_°C_per_s": "1.1e+12", "log10_rate_constant_per_s": {"rev-vdW-DF2": [-1.8, 0.6, 2.4], "r²SCAN+rVV10": [-0.5, 1.7, 3.3], "optB88-vdW": [-3.2, -0.5, 1.4], "RPBE": [-4.2, -1.3, 0.7], "range": [3.7, 3.0, 2.6], "range_without_RPBE": [2.7, 2.2, 1.9]}}, "backward": {"rev-vdW-DF2_zero_point_change_to_the_top_eV": 0.08, "rev-vdW-DF2_prefactor_over_the_top_at_300_°C_per_s": "7.9e+12", "log10_rate_constant_per_s": {"rev-vdW-DF2": [5.1, 6.5, 7.4], "r²SCAN+rVV10": [3.3, 5.0, 6.1], "optB88-vdW": [5.4, 6.7, 7.6], "RPBE": [6.8, 7.8, 8.6], "range": [3.5, 2.8, 2.5], "range_without_RPBE": [2.1, 1.7, 1.5]}}}, "in_rev-vdW-DF2": {"apart": {"C2H5*": "C to 1 Al", "CH2*": "C to 1 Al and 2 Ni", "CH3*": "C to 1 Al and 2 Ni"}, "along_the_path": {"before": {"eV_against_the_top_on_the_structures_mesh": -1.33, "parting_C1–C4_Å": 1.53, "bonded": "C to 1 Al and 1 Ni"}, "top": {"eV_against_the_top_on_the_structures_mesh": 0.0, "parting_C1–C4_Å": 2.12, "bonded": "C to 1 Al and 2 Ni; C to 1 Ni"}, "after": {"eV_against_the_top_on_the_structures_mesh": -0.42, "parting_C1–C4_Å": 3.02, "bonded": "C to 1 Al and 2 Ni; H to 1 Al; C to 1 Al and 1 Ni"}}, "at_the_top": {"bonds_to_the_slab_Å": {"C1–Ni(s)": [1.95, 2.13], "C1–Al(s)": [2.13], "C4–Ni(s)": [2.1]}, "own_bonds_Å": {"C1–H2": 1.11, "C1–H3": 1.1, "C4–H5": 1.09, "C4–H6": 1.1, "C4–H7": 1.09}, "bader_charge_e": -0.72, "bader_charges_e": {"C1": -0.71, "H2": 0.03, "H3": 0.06, "C4": -0.16, "H5": 0.02, "H6": 0.02, "H7": 0.02}, "work_function_eV": {"clean": 4.89, "with_it": 4.38}, "d_band_centre_of_the_bonded_atoms_when_clean_eV": -1.53, "largest_move_of_a_slab_atom_Å": 0.48, "wavenumbers_cm-1": "378i 95 164 209 269 353 443 474 680 802 825 950 1166 1332 1383 1406 2862 2913 2933 3010 3063", "structure_Å": "C1 0.00 0.00 1.42; H2 -0.77 0.48 2.06; H3 0.94 0.16 1.98; C4 -0.36 -1.86 2.38; H5 0.61 -1.90 2.88; H6 -0.72 -2.88 2.18; H7 -1.11 -1.37 3.01; Al(s) -1.26 0.84 -0.07; Ni(s) -0.33 -1.56 0.30; Ni(s) 1.28 0.73 -0.11"}}, "run_times": ["a search for a fragment's poses with the learned potential PET-MAD (71 atoms): 144 s on 16 vCPUs (AMD EPYC).", "a search for a step's saddles with the learned potential PET-MAD (71 atoms): 776 s on 16 vCPUs (AMD EPYC).", "rev-vdW-DF2 search for a saddle and its ends in our DFT code, with the learned potential PET-MAD choosing the steps (71 atoms): 516 s on 16 vCPUs (AMD EPYC).", "rev-vdW-DF2 relaxation of a slab in our DFT code (64 atoms): 23 s on 16 vCPUs (AMD EPYC).", "rev-vdW-DF2 single point on a slab in our DFT code, with a search for lower electronic states, 3 runs (64 to 71 atoms): 11 to 193 s each on 16 vCPUs (AMD EPYC).", "r²SCAN+rVV10 single point on a slab in our DFT code, with a search for lower electronic states, 2 runs (64 to 71 atoms): 71 to 106 s each on 16 vCPUs (AMD EPYC).", "optB88-vdW single point on a slab in our DFT code, with a search for lower electronic states, 2 runs (64 to 71 atoms): 18 to 46 s each on 16 vCPUs (AMD EPYC).", "RPBE single point on a slab in our DFT code, with a search for lower electronic states, 2 runs (64 to 71 atoms): 17 to 29 s each on 16 vCPUs (AMD EPYC).", "searches for saddles and their ends with a learned potential, and not DFT (71 atoms): 6 s on one shared H100.", "rev-vdW-DF2 force constants of an adsorbate by finite differences in our DFT code, 2 runs (71 atoms): 203 to 320 s each on 16 vCPUs (AMD EPYC)."]}